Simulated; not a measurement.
{"formula": "BaCoIn4", "space_group": "Pmma", "property": "orbital make-up of the electronic states", "method": {"name": "r²SCAN, with Löwdin's projections of the states", "program": "our DFT code", "known_error": "In our tests on 61 crystals, our DFT code and VASP agreed within 0.05 eV on a centre and 1 point on a share nine times in ten, but another choice of orbitals often changes a share by 10 to 60% of itself, and typically moves a centre by 0.1 eV, or by 0.3 for an early metal's d and 0.7 for a metal's p."}, "notes": ["Our DFT code projects the states on free atoms' orbitals, made orthogonal by Löwdin's method, and our own script averages over energy, so counts and shares are approximate.", "A shell's centre is the mean energy of the middle 80% of its filled states, over all its element's atoms, and its marks are the means around their 10% and 90% points. Its count includes its share of the bonds, so a formally empty shell has one too.", "Energies are from the Fermi level, and states are counted down to −12 eV, or −17 for Ba 5p, In 5s and In 5p. A shell may have gaps between its marks, so its centre is a mean and needn't be a level. Weight in a distant band can pull a mark far out, and the centre too.", "Densities of states are of both spins, and are converged to about 5%, except beside narrow peaks and in dips. Those at the Fermi level are averaged over about 0.1 eV, so beside a steep edge they take in its tail.", "The rest of the states lies in shells that aren't named, such as most elements' outer s, or in no orbital, as between the atoms. Most metals' empty p shells aren't projected on, so their neighbours' counts and shares take in part of that weight.", "The empty d shell of Ba is projected on for the shares, and not for the counts.", "The d shell of Ba is wide enough to take in part of the neighbours' states, so its weight at the Fermi level can be too high.", "These states are calculated without spin–orbit coupling, which would split Ba 5p and In 5p.", "The remaining notes are on the crystal's structure and ground state.", "r²SCAN puts the magnetic metals Cr, Fe and Co too low in energy beside many of their compounds, so one that has been made can seem unstable, most of all where that element is among its competing phases."], "caution": "The crystal's structure or ground state is in some doubt; see the notes after the results.", "values": {"filled_shells": {"Ba 5p": {"electrons_per_atom": 5.9, "centre_eV": -13.82, "lower_mark_eV": -14.1, "upper_mark_eV": -13.4}, "Co 3d": {"electrons_per_atom": 8.0, "centre_eV": -1.43, "lower_mark_eV": -2.6, "upper_mark_eV": -0.4}, "In 5s": {"electrons_per_atom": 1.2, "centre_eV": -5.21, "lower_mark_eV": -8.5, "upper_mark_eV": -1.9}, "In 5p": {"electrons_per_atom": 2.2, "centre_eV": -2.81, "lower_mark_eV": -7.8, "upper_mark_eV": -0.5}}, "states_at_the_fermi_level_per_eV_per_atom": 0.39, "mean_states_per_eV_per_atom_in_ranges_from_the_fermi_level": {"−1.5 to 0 eV": 0.91, "−0.3 to 0 eV": 0.63, "0 to 0.3 eV": 0.29, "0 to 1.5 eV": 0.43}, "shares_at_the_fermi_level_percent": {"In 5p": 43, "Co 3d": 36, "Ba 5d": 12, "In 5s": 5, "the rest": 4}, "states_at_the_fermi_level_per_eV_per_atom_of_its_element": {"Ba 5d": 0.27, "Co 3d": 0.86, "In 5s": 0.032, "In 5p": 0.25}}, "structure": {"cell": {"a": 8.6, "b": 4.341, "c": 8.121}, "sites": [["Ba", "2e", 0.25, 0, 0.4014], ["Co", "2e", 0.25, 0, 0.8327], ["In", "2a", 0, 0, 0], ["In", "2f", 0.25, 0.5, 0.0582], ["In", "4j", 0.0729, 0.5, 0.7165]], "relaxed_in": "r²SCAN", "starting_structure": "a calculated one from the Open Quantum Materials Database"}, "ground_state": {"method": "r²SCAN", "program": "our DFT code", "energy_above_hull_meV_per_atom": 163, "magnetic_order": "antiferromagnetic"}, "notes_on_the_results": {"notes": ["Within 1.5 eV of the Fermi level the density of states, per eV and atom and averaged over about 0.1 eV, is highest (1.17) at −1.05 eV. It stays above half of that from −2.38 to −0.08 eV, which reaches beyond those 1.5 eV. Within 1.5 eV of the Fermi level it is lowest (0.28) at +0.15 eV.", "The remaining notes are on the crystal's structure and ground state.", "Only some starts reach its moments, and DFT often gives such a metal moments that the real one lacks, so this one's may not be real."]}, "run_times": {"this_property": ["Our DFT code, r²SCAN single point with density of states, 2 runs (24 atoms, 80 k-points, 8×8×8 k-mesh for the density of states, spin-polarised): 8.7 to 11 min each on 16 vCPUs (Intel Xeon).", "Of these, the runs added for the analysis of the shells (methods run: r²SCAN) used 3.0 vCPU-hours.", "Of these, the runs added for the analysis of the Fermi level (methods run: r²SCAN) used 2.3 vCPU-hours.", "A calculation may also rest on runs that weren't added for it."]}}